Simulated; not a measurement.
{"material": "amorphous SiO₂/largely crystalline HfO₂ with an oxide layer of 75% Ba and 25% La", "family": "dipole layers between amorphous silica and largely crystalline hafnia", "design": {"dopant": "Ba", "codopant": "La", "share": 25}, "added_cations_1e14_per_cm2": {"Ba": 5.44, "La": 1.81}, "method": "Learned potentials made this structure. NEP89 quenched the two films, and PET-MAD relaxed them, and then, with every mass set to 25 u, melted the middle of the stack at 5000 K, held it at 3200 K for 4.5 ps, cooled it to 1400 K in 9 ps and then to 100 K, and relaxed it. r²SCAN at 500 eV (PAW, Γ point, dipole correction) then relaxed it for up to 12 steps, towards 0.12 eV/Å. Atoms tagged 0 stayed where the potentials put them, and those tagged 2 moved as one body. The undoped stacks' and crystalline oxides' values were calculated beforehand in the DFT code, with the same PAW files. A threshold shift is the vacuum step of a blank, which is the same stack with a layer of HfO₂, less this stack's.", "check_against_measurements": "This method missed its check: for six elements, differences between mean shifts were 0.32 V off, where 0.25 was allowed and predicting no change gives 0.44. That supports a large change's direction, and not its size. The other quantities are unchecked. No measured shift was compared for Ba.", "limits": "There is no silicon channel, gate metal or fixed charge, and the layer was put at the interface by hand. The potentials have no explicit long-range electrostatics. PET-MAD's energies favour large dipoles more than r²SCAN's do, so it probably exaggerates differences between layers. The slab's free faces can set its gap. The melt's height is fixed by an assumed volume for each oxide, which the added thickness mostly repeats.", "note": "This is one small glass. Its step scatters from glass to glass by 0.6 to 1.2 V, depending on the layer, so only the mean of many is a prediction. A state's shares are as the DFT code divides it among the atoms, and another division would give other shares.", "zero_of_the_shifts": "The blank only adds HfO₂ to HfO₂, which should shift nothing, yet its vacuum step lies 0.26 ± 0.05 V from that of the stack with no layer, for an unknown cause. So the zero of these shifts is unsure by about that much, and those from the blank were mostly more negative than the measured ones.", "threshold_shift_of_all_cells_V": {"mean": -1.266, "standard_error": 0.076, "cells": 128, "mean_from_the_stack_with_no_layer": -1.001}, "r2SCAN": {"vacuum_step_hafnia_less_silica_eV": 0.178, "slab_gap_eV": 3.803, "highest_filled_state_shares": {"Si": 0.0, "O": 0.95, "Hf": 0.05, "Ba": 0.0, "La": 0.0}, "lowest_empty_state_shares": {"Si": 0.15, "O": 0.69, "Hf": 0.02, "Ba": 0.13, "La": 0.01}, "threshold_shift_V": -2.019, "largest_force_left_eV_per_angstrom": 0.073, "dopants": {"Ba": {"effective_coordination_number": 5.2, "oxygen_bond_angstrom": 2.685, "share_of_its_oxygens_on_Si": 0.4, "share_of_its_oxygens_on_Hf": 0.56}, "La": {"effective_coordination_number": 5.33, "oxygen_bond_angstrom": 2.428, "share_of_its_oxygens_on_Si": 0.36, "share_of_its_oxygens_on_Hf": 0.55}}, "Si_O_Si_bridges": 45, "oxygens_on_one_Si": 6, "O_O_bonds": 0}, "structure_from_the_learned_potentials": {"cell_angstrom": [10.5, 10.5, 30.0], "elements": "Si O O O O Si Si O O O Si O Si O O Si Si O Si Si O O O O O O O Si O O Si O O O O O O O Si O Si Si O O Si O Si O O O O Si O O O O Si O O O Si O O Si O O Si O O Si Si Si O O O O Hf O O Hf Hf O O O O O Hf O O O O O Hf O O O Hf O O O O O O Hf O O Hf Hf Hf O O O O O Hf O O Hf Hf Hf O O Hf O O Hf O O O O Hf Hf O O Hf O Hf O Hf Hf O Hf Hf O O Ba O Ba La O O O Ba Ba Ba Ba O O O La O", "tags": "11111010010010001101010101001101001111001001101010010010000111100101101111211121121112111212112221221111212212122111111222222121212211222212222211111111111111111", "positions_angstrom": [[8.02, 0.948, 14.354], [6.457, 6.926, 11.015], [2.703, 7.993, 14.216], [8.958, 7.317, 11.032], [7.459, 10.112, 15.04], [1.683, 9.349, 6.027], [9.365, 6.485, 9.732], [3.358, 4.165, 8.623], [4.925, 0.256, 5.785], [9.768, 5.068, 10.354], [9.61, 0.079, 6.212], [5.833, 0.377, 8.252], [3.241, 1.962, 11.578], [0.012, 7.313, 8.904], [5.95, 8.423, 5.456], [5.747, 9.278, 8.522], [8.064, 1.852, 10.116], [2.302, 0.697, 11.988], [7.364, 8.308, 6.3], [5.951, 0.902, 12.213], [2.105, 6.207, 7.871], [1.985, 5.936, 12.788], [8.967, 1.576, 6.034], [9.205, 0.593, 13.253], [4.511, 8.769, 7.576], [5.215, 8.814, 9.982], [7.072, 8.589, 7.883], [4.584, 9.181, 5.982], [9.266, 0.825, 10.515], [2.295, 8.461, 11.548], [1.116, 0.447, 8.332], [4.693, 1.963, 12.256], [8.209, 4.13, 6.724], [3.106, 8.949, 5.304], [8.483, 4.938, 12.861], [2.769, 3.442, 12.099], [6.685, 1.229, 10.744], [7.918, 9.397, 11.671], [8.014, 2.541, 6.956], [8.266, 6.064, 8.624], [7.629, 7.771, 11.868], [0.682, 6.831, 7.499], [0.907, 7.991, 6.421], [0.118, 9.582, 11.936], [4.911, 7.372, 10.69], [1.533, 2.036, 8.317], [9.203, 10.359, 11.803], [8.243, 2.182, 8.528], [1.707, 5.134, 10.384], [2.145, 10.183, 7.339], [6.48, 2.259, 6.548], [1.581, 9.891, 11.3], [10.131, 0.107, 7.769], [10.202, 5.732, 6.843], [6.854, 1.638, 13.389], [7.892, 6.78, 6.13], [8.597, 5.654, 7.074], [3.987, 2.076, 7.357], [8.492, 9.428, 5.892], [8.31, 3.149, 11.047], [1.658, 4.603, 11.905], [3.967, 6.395, 9.785], [8.54, 2.014, 15.424], [5.31, 1.259, 6.989], [0.48, 10.253, 5.333], [3.475, 1.951, 9.987], [3.064, 2.584, 8.556], [1.38, 10.263, 9.761], [4.31, 7.177, 12.224], [2.675, 5.5, 9.19], [2.757, 7.432, 12.756], [9.297, 4.279, 11.688], [10.22, 6.762, 16.404], [0.538, 2.26, 19.793], [1.988, 9.335, 22.882], [2.026, 4.946, 19.213], [7.259, 9.468, 19.394], [7.146, 4.394, 17.371], [8.986, 9.335, 22.88], [5.438, 5.358, 16.77], [1.976, 6.708, 20.388], [3.738, 9.009, 24.695], [4.613, 7.098, 16.399], [5.658, 0.307, 18.88], [0.204, 0.082, 21.083], [1.983, 1.363, 22.68], [0.077, 4.179, 19.277], [9.052, 5.604, 19.064], [3.832, 5.375, 21.044], [5.487, 4.084, 22.881], [7.212, 5.572, 21.022], [8.988, 4.087, 22.884], [5.456, 7.009, 20.544], [3.775, 0.046, 21.071], [3.736, 1.316, 24.635], [0.236, 6.568, 24.645], [3.738, 10.448, 23.164], [5.824, 3.074, 19.71], [7.237, 6.567, 24.64], [1.988, 4.087, 22.879], [1.923, 7.389, 18.27], [7.23, 0.408, 21.01], [5.802, 8.192, 18.892], [5.28, 1.309, 20.544], [0.24, 3.757, 24.694], [0.294, 7.831, 20.206], [5.487, 7.863, 24.271], [0.236, 10.45, 23.165], [7.302, 4.443, 19.343], [7.236, 3.758, 24.696], [0.196, 3.918, 17.342], [0.236, 9.011, 24.694], [8.985, 1.364, 22.684], [8.72, 3.165, 19.917], [3.916, 4.153, 19.415], [4.034, 4.063, 17.34], [7.274, 8.143, 20.958], [9.186, 1.306, 20.508], [9.005, 6.959, 20.584], [8.986, 7.864, 24.271], [8.988, 6.615, 22.686], [3.738, 6.567, 24.643], [5.486, 2.612, 24.27], [5.484, 1.362, 22.684], [0.236, 1.317, 24.637], [1.987, 0.878, 20.399], [7.235, 9.008, 24.695], [3.627, 7.84, 20.387], [5.485, 6.61, 22.687], [5.9, 4.741, 14.996], [8.987, 2.612, 24.27], [1.986, 7.864, 24.274], [5.457, 5.593, 19.015], [8.69, 0.427, 18.832], [0.237, 5.202, 23.171], [5.488, 9.334, 22.878], [3.738, 5.201, 23.169], [7.238, 1.316, 24.641], [0.008, 8.015, 17.903], [7.238, 5.199, 23.169], [1.986, 6.615, 22.69], [1.987, 2.612, 24.266], [7.238, 10.45, 23.167], [3.737, 3.758, 24.694], [5.421, 9.973, 12.591], [5.966, 4.492, 12.637], [0.278, 3.86, 12.294], [0.178, 1.3, 17.129], [3.789, 9.034, 18.014], [0.211, 5.408, 21.054], [0.119, 9.431, 16.627], [4.594, 10.133, 16.141], [2.052, 5.693, 16.295], [5.944, 1.676, 16.677], [9.809, 8.453, 14.521], [8.831, 4.622, 15.497], [2.084, 0.072, 18.663], [3.434, 2.365, 20.123], [8.677, 8.174, 18.795], [5.337, 8.725, 14.606], [7.44, 7.518, 13.42]]}, "structure_after_r2SCAN": {"cell_angstrom": [10.5, 10.5, 30.0], "elements": "Si O O O O Si Si O O O Si O Si O O Si Si O Si Si O O O O O O O Si O O Si O O O O O O O Si O Si Si O O Si O Si O O O O Si O O O O Si O O O Si O O Si O O Si O O Si Si Si O O O O Hf O O Hf Hf O O O O O Hf O O O O O Hf O O O Hf O O O O O O Hf O O Hf Hf Hf O O O O O Hf O O Hf Hf Hf O O Hf O O Hf O O O O Hf Hf O O Hf O Hf O Hf Hf O Hf Hf O O Ba O Ba La O O O Ba Ba Ba Ba O O O La O", "tags": "11111010010010001101010101001101001111001001101010010010000111100101101111211121121112111212112221221111212212122111111222222121212211222212222211111111111111111", "positions_angstrom": [[8.06, 1.078, 14.343], [6.469, 6.985, 11.002], [2.72, 8.031, 14.2], [8.937, 7.397, 11.006], [7.543, 10.209, 14.998], [1.683, 9.349, 6.027], [9.348, 6.522, 9.74], [3.358, 4.165, 8.623], [4.925, 0.256, 5.785], [9.764, 5.126, 10.386], [9.61, 0.079, 6.212], [5.833, 0.377, 8.252], [3.264, 1.987, 11.573], [0.012, 7.313, 8.904], [5.95, 8.423, 5.456], [5.747, 9.278, 8.522], [8.088, 1.885, 10.123], [2.35, 0.704, 11.99], [7.364, 8.308, 6.3], [5.97, 0.98, 12.2], [2.105, 6.207, 7.871], [2.006, 5.959, 12.77], [8.967, 1.576, 6.034], [9.248, 0.746, 13.231], [4.511, 8.769, 7.576], [5.196, 8.833, 9.974], [7.072, 8.589, 7.883], [4.584, 9.181, 5.982], [9.289, 0.855, 10.505], [2.295, 8.47, 11.53], [1.116, 0.447, 8.332], [4.72, 2.051, 12.234], [8.209, 4.13, 6.724], [3.106, 8.949, 5.304], [8.481, 4.999, 12.865], [2.74, 3.445, 12.09], [6.704, 1.27, 10.728], [7.953, 9.463, 11.745], [8.014, 2.541, 6.956], [8.266, 6.064, 8.624], [7.627, 7.832, 11.885], [0.682, 6.831, 7.499], [0.907, 7.991, 6.421], [0.146, 9.647, 11.966], [4.914, 7.387, 10.682], [1.533, 2.036, 8.317], [9.236, 10.434, 11.828], [8.243, 2.182, 8.528], [1.698, 5.132, 10.372], [2.145, 10.183, 7.339], [6.48, 2.259, 6.548], [1.601, 9.913, 11.306], [10.131, 0.107, 7.769], [10.202, 5.732, 6.843], [6.869, 1.716, 13.372], [7.892, 6.78, 6.13], [8.597, 5.654, 7.074], [3.987, 2.076, 7.357], [8.492, 9.428, 5.892], [8.334, 3.185, 11.042], [1.653, 4.626, 11.903], [3.968, 6.402, 9.779], [8.54, 2.164, 15.407], [5.31, 1.259, 6.989], [0.48, 10.253, 5.333], [3.485, 1.95, 9.979], [3.064, 2.584, 8.556], [1.385, 10.27, 9.762], [4.315, 7.193, 12.207], [2.675, 5.5, 9.19], [2.771, 7.458, 12.746], [9.292, 4.321, 11.707], [10.317, 6.969, 16.396], [0.686, 2.539, 19.788], [2.147, 9.65, 22.889], [2.18, 5.217, 19.222], [7.41, 9.751, 19.405], [7.307, 4.648, 17.367], [9.145, 9.65, 22.888], [5.572, 5.558, 16.789], [2.115, 6.986, 20.394], [3.897, 9.323, 24.702], [4.757, 7.3, 16.369], [5.808, 0.587, 18.882], [0.362, 0.382, 21.092], [2.143, 1.677, 22.688], [0.23, 4.452, 19.284], [9.208, 5.883, 19.058], [4.0, 5.672, 21.052], [5.646, 4.398, 22.888], [7.366, 5.866, 21.018], [9.147, 4.401, 22.891], [5.613, 7.29, 20.554], [3.931, 0.337, 21.071], [3.896, 1.63, 24.642], [0.395, 6.883, 24.652], [3.898, 10.762, 23.171], [5.982, 3.359, 19.73], [7.396, 6.881, 24.647], [2.147, 4.401, 22.886], [2.052, 7.65, 18.251], [7.386, 0.7, 21.013], [5.961, 8.457, 18.899], [5.437, 1.591, 20.553], [0.399, 4.072, 24.701], [0.441, 8.114, 20.202], [5.646, 8.177, 24.278], [0.395, 10.764, 23.172], [7.463, 4.724, 19.352], [7.395, 4.072, 24.703], [0.342, 4.15, 17.346], [0.395, 9.325, 24.701], [9.144, 1.678, 22.691], [8.876, 3.453, 19.935], [4.072, 4.431, 19.455], [4.168, 4.294, 17.386], [7.43, 8.442, 20.973], [9.339, 1.593, 20.525], [9.152, 7.246, 20.592], [9.145, 8.178, 24.278], [9.147, 6.929, 22.694], [3.898, 6.881, 24.65], [5.646, 2.926, 24.277], [5.644, 1.676, 22.691], [0.396, 1.631, 24.644], [2.141, 1.174, 20.418], [7.394, 9.323, 24.702], [3.772, 8.112, 20.376], [5.644, 6.924, 22.694], [5.898, 4.742, 15.056], [9.146, 2.926, 24.277], [2.145, 8.178, 24.281], [5.615, 5.864, 19.004], [8.86, 0.696, 18.851], [0.396, 5.516, 23.178], [5.647, 9.648, 22.885], [3.897, 5.515, 23.176], [7.397, 1.63, 24.648], [0.121, 8.229, 17.893], [7.397, 5.513, 23.176], [2.145, 6.929, 22.697], [2.146, 2.926, 24.273], [7.397, 10.764, 23.174], [3.896, 4.072, 24.701], [5.412, 10.055, 12.543], [5.98, 4.605, 12.709], [0.271, 3.902, 12.311], [0.307, 1.513, 17.17], [3.92, 9.294, 18.072], [0.367, 5.696, 21.052], [0.191, 9.64, 16.612], [4.67, 10.364, 16.121], [2.186, 5.926, 16.315], [5.988, 1.97, 16.68], [9.79, 8.62, 14.569], [8.975, 4.768, 15.516], [2.228, 0.359, 18.679], [3.592, 2.651, 20.147], [8.81, 8.437, 18.796], [5.374, 8.913, 14.641], [7.411, 7.55, 13.425]]}, "run_times": ["melt and quench of 2 cells with the learned potential PET-MAD, 64 runs (161 atoms): 2,527 to 5,559 s each on 4 vCPUs (AMD EPYC, Intel Xeon).", "r²SCAN relaxation, 128 runs (161 atoms): 138 to 1,475 s each on 16 vCPUs (AMD EPYC, Intel Xeon).", "HSE06 single point, 4 runs (161 atoms): 414 to 770 s each on 16 vCPUs (AMD EPYC, Intel Xeon)."]}